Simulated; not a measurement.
{"material": "amorphous Ti₈₄Ga₁₆ oxide", "family": "optical oxide films and glasses", "design": {"base": "Ti", "second": "Ga", "second_percent": 16, "third": null, "third_percent": 0, "fourth": null, "fourth_percent": 0}, "nominal_atomic_percent": {"Ga": 5.48, "O": 65.75, "Ti": 28.77}, "method": "One cell of this glass, which learned potentials quenched from the melt and DFT then relaxed. One cell's values scatter about the glass's. Springs kept the hot anions from pairing. So fast a quench leaves more disorder than a real glass has, and the composition may really crystallise or unmix. VASP then calculated the cells in r²SCAN+rVV10 at one k-point, without spin. A cell counts as relaxed if no force is over 0.15 eV/Å. A learned potential proposes how the ions follow a strain or a field, and directions in which it slides are pinned. That can leave one cell's modulus a fifth too high. The moduli are Voigt's averages, an upper bound. Neighbours are counted within 1.32 times the cation's usual distance to its three nearest anions, and their means are over the cations. The mean bond length averages each kind of bond's median. The formation energy is from the elements' crystals and molecules, whose runs had their own cutoff and k-meshes, with no correction. The electrons' responses are plain r²SCAN's. The spectrum is of independent electrons on a finer mesh, with the empty bands raised by HSE06's shift. Tauc's line is fitted where α is 30,000 to 200,000 per cm, and no gap is given where it ends well below the cells' lowest transitions. The index is at 633 nm, from ε∞ in a finite field, with that spectrum's dispersion.", "check_against_measurements": {"summary": "Against measurements on dense films and bulk glasses of oxides and oxynitrides, this method's mean error, and its root-mean-square error in a change, were: density 1% low and 5% (45 cases); Young's modulus 18% low and 21% (29 cases); index 1% high and 3% (34 cases); dielectric constant κ 3% low and 37% (76 cases); Tauc gap 13% low and 23% (31 cases, and 1 with no value). Over amorphous materials of all sorts, they were 1% high and 2% for 50 bond lengths, and 1% high and 13% for 53 coordination numbers. No formation energy or thermal conductivity was compared.", "properties": {"density": {"bar": "met", "least_change_taken_as_resolved": "12%"}, "Young's modulus": {"bar": "missed, with an error in a change of 21% (23% among films), against a bar of 11% and 64% for predicting no change", "least_change_taken_as_resolved": "26%"}, "refractive index": {"bar": "missed, with an error in a change of 4.1% among films, against a bar of 3.5% and 19% for predicting no change", "least_change_taken_as_resolved": "7%"}, "dielectric constant κ": {"bar": "missed, with an error in a change of 37% (45% among films), against a bar of 15% and 90% for predicting no change", "least_change_taken_as_resolved": "57%"}, "Tauc gap": {"bar": "missed, with an error in a change of 23%, against a bar of 9% and 39% for predicting no change", "least_change_taken_as_resolved": "26%"}, "mean bond length": {"bar": "missed, with an error in a change of 2.7% among films, against a bar of 2% and 22% for predicting no change", "least_change_taken_as_resolved": "4%"}, "mean coordination number": {"bar": "missed, with an error in a change of 13% (15% among films), against a bar of 10% and 69% for predicting no change", "least_change_taken_as_resolved": "17%"}}}, "atoms_in_the_cell": {"Ga": 6, "O": 67, "Ti": 29}, "density_g_per_cm3": 4.126, "youngs_modulus_gpa": 138.79, "mean_coordination": 5.571, "mean_bond_length_angstrom": 1.942, "formation_energy_ev_per_atom": -3.101, "static_dielectric_constant": 25.145, "refractive_index": 2.345, "tauc_gap_ev": 4.035, "bulk_modulus_gpa": 119.726, "shear_modulus_gpa": 53.103, "electronic_dielectric_constant": 5.183, "hse06_gap_between_levels_at_gamma_ev": 4.138, "failures": [], "structure_from_the_learned_potential": {"cubic_cell_side_angstrom": 10.508, "positions_angstrom": {"Ga": [[6.157, 9.393, 7.769], [8.915, 3.762, 3.082], [2.764, 7.029, 8.782], [2.309, 2.914, 2.054], [2.257, 5.701, 4.48], [5.047, 1.454, 1.637]], "O": [[2.126, 3.985, 3.734], [2.662, 10.311, 6.494], [2.715, 6.666, 0.199], [6.59, 10.046, 9.516], [0.547, 6.535, 4.997], [10.41, 2.659, 3.154], [7.066, 7.688, 8.56], [10.382, 1.279, 5.261], [8.442, 7.206, 6.156], [3.198, 4.992, 6.061], [2.283, 0.945, 8.601], [6.716, 6.069, 2.909], [10.28, 9.381, 7.305], [9.052, 4.395, 7.237], [6.513, 4.869, 8.154], [8.984, 8.844, 9.886], [1.583, 4.257, 1.045], [7.721, 6.79, 0.467], [4.917, 8.583, 6.752], [7.753, 1.76, 6.222], [1.733, 6.678, 2.801], [9.622, 10.504, 1.959], [6.204, 8.434, 4.326], [6.108, 3.52, 6.196], [2.78, 8.992, 9.337], [5.217, 0.629, 7.783], [6.809, 9.243, 1.698], [4.709, 1.541, 5.449], [9.82, 5.324, 2.235], [5.643, 5.965, 5.563], [1.773, 5.509, 8.277], [4.278, 1.16, 10.255], [3.477, 7.133, 4.726], [5.322, 7.739, 10.419], [5.834, 0.81, 3.282], [8.718, 10.095, 4.633], [4.555, 7.919, 2.432], [8.843, 7.605, 3.649], [8.701, 4.759, 4.623], [1.061, 9.258, 3.97], [4.312, 5.511, 2.716], [2.175, 2.309, 6.178], [10.189, 7.771, 1.651], [2.205, 7.99, 7.188], [3.798, 9.682, 4.211], [7.797, 9.54, 6.887], [7.226, 2.463, 8.896], [0.147, 6.248, 10.186], [8.818, 4.443, 9.771], [1.671, 9.583, 1.378], [0.635, 4.192, 5.916], [5.956, 3.509, 3.716], [9.583, 2.06, 0.178], [6.573, 1.875, 0.666], [1.782, 1.671, 0.557], [5.414, 5.249, 0.366], [4.459, 6.25, 8.312], [2.128, 1.443, 3.332], [3.947, 10.403, 1.751], [3.862, 3.264, 7.76], [0.803, 3.367, 8.699], [0.639, 10.258, 9.741], [7.656, 4.057, 1.685], [9.807, 1.342, 8.022], [8.04, 2.04, 3.596], [9.963, 6.653, 7.843], [4.204, 3.057, 1.818]], "Ti": [[1.007, 5.87, 1.216], [1.08, 2.81, 4.785], [2.428, 10.208, 3.068], [6.332, 2.104, 4.763], [7.149, 8.562, 0.092], [3.693, 1.431, 6.905], [4.29, 6.707, 1.074], [10.317, 9.405, 0.752], [5.673, 4.332, 2.153], [1.614, 9.708, 7.963], [2.657, 0.072, 10.488], [0.525, 1.763, 9.554], [0.323, 7.705, 3.503], [4.928, 4.9, 6.845], [9.589, 5.609, 5.864], [8.376, 6.453, 2.107], [9.47, 0.963, 3.544], [10.315, 5.095, 8.879], [3.42, 8.636, 5.868], [5.233, 6.701, 3.965], [8.098, 3.025, 0.088], [5.378, 9.542, 2.964], [8.964, 8.146, 7.967], [2.153, 3.96, 7.308], [5.877, 1.21, 9.446], [7.913, 8.522, 5.003], [7.566, 3.357, 7.32], [6.043, 6.195, 9.299], [9.244, 0.541, 6.59]]}}, "structure_relaxed_by_dft": {"cubic_cell_side_angstrom": 10.502, "positions_angstrom": {"Ga": [[6.169, 9.403, 7.785], [8.946, 3.766, 3.107], [2.781, 7.03, 8.765], [2.237, 2.908, 2.061], [2.244, 5.688, 4.482], [4.992, 1.475, 1.644]], "O": [[2.107, 3.973, 3.741], [2.664, 10.297, 6.496], [2.722, 6.654, 0.19], [6.664, 10.095, 9.544], [0.527, 6.505, 4.989], [10.425, 2.641, 3.145], [7.057, 7.715, 8.553], [10.375, 1.264, 5.252], [8.439, 7.204, 6.161], [3.208, 4.979, 6.072], [2.303, 0.933, 8.607], [6.652, 6.068, 2.872], [10.287, 9.368, 7.29], [9.073, 4.378, 7.253], [6.533, 4.87, 8.137], [8.999, 8.818, 9.856], [1.525, 4.249, 1.018], [7.716, 6.782, 0.449], [4.911, 8.597, 6.763], [7.754, 1.757, 6.211], [1.73, 6.68, 2.799], [9.605, 10.491, 1.942], [6.181, 8.425, 4.325], [6.118, 3.516, 6.173], [2.77, 8.979, 9.325], [5.228, 0.634, 7.823], [6.787, 9.214, 1.706], [4.744, 1.498, 5.469], [9.866, 5.346, 2.287], [5.655, 5.963, 5.545], [1.787, 5.494, 8.294], [4.304, 1.104, 10.277], [3.464, 7.12, 4.722], [5.33, 7.749, 10.398], [5.821, 0.814, 3.25], [8.704, 10.079, 4.619], [4.526, 7.93, 2.417], [8.79, 7.563, 3.623], [8.666, 4.75, 4.649], [1.016, 9.225, 3.968], [4.287, 5.508, 2.694], [2.2, 2.305, 6.173], [10.195, 7.771, 1.643], [2.192, 7.971, 7.173], [3.779, 9.663, 4.216], [7.809, 9.548, 6.894], [7.286, 2.454, 8.894], [0.154, 6.288, 10.178], [8.836, 4.488, 9.776], [1.668, 9.562, 1.368], [0.64, 4.176, 5.929], [5.941, 3.494, 3.674], [9.567, 2.071, 0.179], [6.485, 2.093, 0.676], [1.776, 1.66, 0.56], [5.424, 5.257, 0.348], [4.475, 6.24, 8.297], [2.106, 1.414, 3.347], [3.907, 10.395, 1.77], [3.877, 3.237, 7.765], [0.826, 3.349, 8.681], [0.643, 10.26, 9.726], [7.705, 4.17, 1.712], [9.816, 1.34, 8.01], [8.046, 2.046, 3.593], [9.969, 6.645, 7.828], [4.131, 3.076, 1.818]], "Ti": [[1.015, 5.882, 1.211], [1.073, 2.793, 4.806], [2.394, 10.176, 3.08], [6.339, 2.112, 4.758], [7.145, 8.557, 0.097], [3.699, 1.412, 6.914], [4.296, 6.709, 1.062], [10.318, 9.39, 0.739], [5.645, 4.31, 2.116], [1.612, 9.703, 7.968], [2.67, 0.072, 10.497], [0.516, 1.762, 9.547], [0.282, 7.666, 3.482], [4.954, 4.902, 6.818], [9.574, 5.608, 5.881], [8.323, 6.357, 2.084], [9.461, 0.942, 3.532], [10.367, 5.125, 8.871], [3.415, 8.632, 5.875], [5.196, 6.695, 3.95], [8.122, 3.093, 0.091], [5.357, 9.538, 2.975], [8.974, 8.158, 7.965], [2.179, 3.93, 7.32], [5.91, 1.239, 9.46], [7.903, 8.492, 4.977], [7.582, 3.352, 7.311], [6.058, 6.195, 9.282], [9.232, 0.537, 6.582]]}}, "run_times": ["melt and quench on the learned potential PET-MAD-S 1.6 (with VASP's single points, to correct its pressure), 6 runs (97 to 102 atoms): 6,179 to 6,649 s each on 4 vCPUs (AMD EPYC).", "r²SCAN+rVV10 relaxation in VASP, 6 runs (97 to 102 atoms): 513 to 5,658 s each on 16 vCPUs (AMD EPYC, Intel Xeon).", "r²SCAN response to a field in VASP, 4 runs (97 to 102 atoms): 791 to 1,255 s each on 16 vCPUs (AMD EPYC, Intel Xeon).", "r²SCAN+rVV10 force constants in VASP, 4 runs (97 to 102 atoms): 527 to 2,690 s each on 16 vCPUs (AMD EPYC, Intel Xeon).", "r²SCAN+rVV10 elastic constants in VASP, 6 runs (97 to 102 atoms): 1,153 to 4,804 s each on 16 vCPUs (AMD EPYC, Intel Xeon).", "HSE06 levels in VASP, 4 runs (97 to 102 atoms): 161 to 272 s each on 16 vCPUs (AMD EPYC, Intel Xeon).", "r²SCAN optical spectrum in VASP, 4 runs (97 to 102 atoms): 469 to 537 s each on 16 vCPUs (AMD EPYC)."]}